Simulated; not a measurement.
{"formula": "K3NaMnCl6", "space_group": "R-3c", "property": "electric field gradients and quadrupole couplings", "method": {"name": "r²SCAN+U+rVV10 (U = 1.7 eV on Mn)", "program": "dft", "known_error": "In our tests on 74 crystals, none a known magnet or with a U, 83 quadrupole couplings lay typically 10% from the measured ones, but small ones can be far off, and in four salts with nearly degenerate d orbitals Fe's Mössbauer splittings were mostly 1.6 to 3 times too large."}, "notes": ["The gradients are for atoms at rest. Vzz is the tensor's principal value of largest size. A coupling is the size of eQVzz/h, for the isotope's tabulated quadrupole moment Q (Stone, IAEA, INDC(NDS)-0833, 2021).", "The gradients are those of the magnetic state, whose order, uneven filling of the orbitals or slight distortion can give a site a gradient or an asymmetry that the structure's symmetry forbids. Where it makes a site's atoms differ, the largest is given. An NQR line leaves out the hyperfine field of that order, which would split it.", "The remaining notes are on the crystal's structure and ground state.", "In our tests on five chlorides and bromides, the gap in r²SCAN with a U was up to 1.5 eV too narrow.", "r²SCAN+U+rVV10 can choose the wrong magnetic order, or give one to a crystal that really has none."], "caution": "Some of these results are doubtful; see the notes after them.", "values": {"sites": {"K": {"Vzz_1e21_V_per_m2": -0.71, "asymmetry": 0.96, "isotope": "39K", "quadrupole_coupling_size_MHz": 1.03, "highest_NQR_line_MHz": 0.591}, "Na": {"Vzz_1e21_V_per_m2": -0.53, "asymmetry": 0.0, "isotope": "23Na", "quadrupole_coupling_size_MHz": 1.33, "highest_NQR_line_MHz": 0.666}, "Mn": {"Vzz_1e21_V_per_m2": -0.47, "asymmetry": 0.0, "isotope": "55Mn", "quadrupole_coupling_size_MHz": 3.72, "highest_NQR_line_MHz": 1.12}, "Cl": {"Vzz_1e21_V_per_m2": 4.28, "asymmetry": 0.25, "Vzz_axis": "towards a neighbouring Mn", "isotope": "35Cl", "quadrupole_coupling_size_MHz": 8.45, "highest_NQR_line_MHz": 4.27}}}, "structure": {"cell": {"a": 11.932, "c": 13.778}, "sites": [["K", "18e", 0.3793, 0, 0.25], ["Na", "6a", 0, 0, 0.25], ["Mn", "6b", 0, 0, 0], ["Cl", "36f", 0.0282, 0.1834, 0.3898]], "relaxed_in": "r²SCAN+U+rVV10 (U = 1.7 eV on Mn)", "starting_structure": "a measured one from the Crystallography Open Database"}, "ground_state": {"method": "r²SCAN+U+rVV10", "program": "dft", "energy_above_hull_meV_per_atom": 0, "magnetic_order": "antiferromagnetic", "kind_of_order_is_decided_in_this_method": false}, "notes_on_the_results": {"notes": ["By Löwdin's projections, Cl's p orbital along the axis of Vzz holds 1.87 electrons, and the two across it 1.94 each on average. These counts move charge from anions to cations, so they compare only between sites with like neighbours, and to about 0.03 electron. In our tests an imbalance of under 0.2 electron followed the gradient poorly.", "Where the asymmetry is near 1, Vzz's sign and axis say little.", "The remaining notes are on the crystal's structure and ground state.", "The magnetic order is undecided, since the lowest states are too close to rank with confidence.", "The gap depends on the order: in r²SCAN+U+rVV10 and on the same k-points, another state, with a net moment of 5.0 μB per formula unit, has a gap that is 0.17 eV narrower."]}, "run_times": {"this_property": ["r²SCAN+U+rVV10 single point with electric field gradients (22 atoms, 108 k-points, spin-polarised): 28 s on 16 vCPUs (AMD EPYC).", "r²SCAN+U+rVV10 single point (22 atoms, 108 k-points, spin-polarised): 34 s on 16 vCPUs (AMD EPYC).", "Together these used 17 vCPU-minutes."]}}